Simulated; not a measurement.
{"formula": "CaSiTeO6", "space_group": "P312", "property": "orbital make-up of the electronic states", "method": {"name": "r²SCAN, with Löwdin's projections of the states", "program": "our DFT code", "known_error": "In our tests on 61 crystals, our DFT code and VASP agreed within 0.05 eV on a centre and 1 point on a share nine times in ten, but another choice of orbitals often changes a share by 10 to 60% of itself, and typically moves a centre by 0.1 eV, or by 0.3 for an early metal's d and 0.7 for a metal's p."}, "notes": ["Our DFT code projects the states on free atoms' orbitals, made orthogonal by Löwdin's method, and our own script averages over energy, so counts and shares are approximate.", "A shell's centre is the mean energy of the middle 80% of its filled states, over all its element's atoms, and its marks are the means around their 10% and 90% points. Its count includes its share of the bonds, so a formally empty shell has one too.", "What a shell has below the lowest energy that is counted, as in the 2s bands of N, O and F, is left out, so its count can be short.", "Energies are from the valence-band top, and states are counted down to −12 eV, or −17 for Te 5s. A shell may have gaps between its marks, so its centre is a mean and needn't be a level. Weight in a distant band can pull a mark far out, and the centre too.", "The shares of the highest filled and the lowest empty state are means over any states that are degenerate with them. Those within 0.3 eV can differ, since a flatter band nearby can outweigh that state.", "The rest of the states lies in shells that aren't named, such as most elements' outer s, or in no orbital, as between the atoms. Most metals' empty p shells aren't projected on, so their neighbours' counts and shares take in part of that weight.", "The empty d shell of Ca is projected on for the shares, and not for the counts.", "The d shell of Ca is wide enough to take in part of the neighbours' states, so its weight in the filled states can be too high.", "These states are calculated without spin–orbit coupling, which would split Te 5p.", "The remaining notes are on the crystal's structure and ground state.", "The gap in r²SCAN is typically 20 to 30% too narrow, by our tests."], "structure": {"cell": {"a": 4.921, "c": 5.077}, "sites": [["Ca", "1a", 0, 0, 0], ["Si", "1d", "1/3", "2/3", 0.5], ["Te", "1f", "2/3", "1/3", 0.5], ["O", "6l", 0.019, 0.3848, 0.7034]], "relaxed_in": "r²SCAN", "starting_structure": "a calculated one, made by putting other elements into a structure from the Materials Project or the Crystallography Open Database and relaxing it with the learned potential PET-OMat"}, "values": {"filled_shells": {"Si 3p": {"electrons_per_atom": 0.8, "centre_eV": -4.36, "lower_mark_eV": -5.9, "upper_mark_eV": -2.7}, "Te 5s": {"electrons_per_atom": 0.7, "centre_eV": -9.19, "lower_mark_eV": -9.9, "upper_mark_eV": -7.3}, "Te 5p": {"electrons_per_atom": 1.3, "centre_eV": -5.0, "lower_mark_eV": -5.9, "upper_mark_eV": -2.7}, "O 2p": {"electrons_per_atom": 5.1, "centre_eV": -2.19, "lower_mark_eV": -5.6, "upper_mark_eV": -0.3}}, "shares_within_0.3_eV_of_the_valence_band_top_percent": {"O 2p": 97, "Ca 3d": 1, "the rest": 2}, "shares_within_0.3_eV_of_the_conduction_band_bottom_percent": {"O 2p": 38, "Te 5s": 30, "the rest": 31}, "shares_of_the_highest_filled_state_percent": {"O 2p": 98, "the rest": 2}, "shares_of_the_lowest_empty_state_percent": {"O 2p": 35, "Te 5s": 28, "the rest": 37}}, "ground_state": {"method": "r²SCAN", "program": "our DFT code", "energy_above_hull_meV_per_atom": 10, "magnetic_order": "none"}, "run_times": {"this_property": ["Our DFT code, r²SCAN single point with density of states, 2 runs (9 atoms, 180 k-points, 1,859-point k-mesh for the density of states): 9 s each on 16 vCPUs (AMD EPYC).", "Of these, the runs added for the analysis of the shells (methods run: r²SCAN) used 2.4 vCPU-minutes.", "Of these, the runs added for the analysis of the band edges (methods run: r²SCAN) used 2.4 vCPU-minutes.", "A calculation may also rest on runs that weren't added for it."]}}